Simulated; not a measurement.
{"formula": "CaAl2O4", "space_group": "P2_1/m", "property": "point defect", "of": {"defect": "N on O's site", "site": ["O", "2e", 0.1433, 0.25, 0.0746]}, "method": {"name": "HSE06 supercell at one k-point, with the atoms held where r²SCAN left them after a search in PBEsol, and corrected for its size", "program": "VASP 6.6.1, with our DFT code for the band gap and the permittivities, and pydefect 0.10.1 for the correction", "known_error": "Only two deep acceptors' levels were checked, which were 0.06 and 0.13 eV deeper than measured."}, "notes": ["Each charge's spin was chosen in PBEsol, at a k-point that splits degenerate levels, so a higher one may be the true one. Only the nearest neighbours are listed, so longer bonds may be left out.", "The remaining notes are on the crystal's structure and ground state.", "The gap in r²SCAN is typically 20 to 30% too narrow, by our tests."], "caution": "Some of these results are doubtful; see the notes after them.", "structure": {"cell": {"a": 5.559, "b": 3.762, "c": 7.052, "beta": 101.4}, "sites": [["Ca", "2e", 0.2312, 0.25, 0.4282], ["Al", "2e", 0.3464, 0.25, 0.8712], ["Al", "2e", 0.8442, 0.25, 0.8877], ["O", "2e", 0.0424, 0.25, 0.6969], ["O", "2e", 0.1433, 0.25, 0.0746], ["O", "2e", 0.5568, 0.25, 0.6934], ["O", "2e", 0.6421, 0.25, 0.0715]], "relaxed_in": "r²SCAN", "starting_structure": "a calculated one from the Materials Project"}, "values": {"host_band_gap_eV": 6.88, "stable_charges": [3, 1, 0, -1], "further_charges_may_be_stable": true, "transition_levels": [{"charges": "+3/+1", "above_valence_band_eV": 0.69, "below_conduction_band_eV": 6.19}, {"charges": "+1/0", "above_valence_band_eV": 0.84, "below_conduction_band_eV": 6.04}, {"charges": "0/-1", "above_valence_band_eV": 2.25, "below_conduction_band_eV": 4.63}]}, "ground_state": {"method": "r²SCAN", "program": "our DFT code", "energy_above_hull_meV_per_atom": 0, "magnetic_order": "none"}, "notes_on_the_results": {"notes": ["Charges from +3 to −1 were calculated, in a supercell of 112 atoms whose images lie 11.0 Å apart. There, at one mean-value k-point, away from Γ, VASP relaxed 17 defect structures with PBEsol, and then, with r²SCAN, the best at each charge that the defect held. A relaxation stops, often at its first step in the second functional, once it is predicted to gain under 4 meV more in the first or 8 meV in the second, and that gain is counted. One that runs out of steps may have up to 50 meV left. The size correction (after Kumagai and Oba) uses a static permittivity of 8.9 to 10.4 by axis. Of three sites it is on the one that is lowest at a charge of −1, by 0.25 and 0.37 eV in PBEsol. Its other charges were started only there, and on another site its levels may differ. Of the four sites that O has, only three were calculated.", "VASP then ran HSE06 on five of the defect's structures and on the perfect cell, with the atoms held. Those are the states that were stable in r²SCAN or might become so, and the hybrid hasn't tested any other charge. The valence-band top is the perfect cell's highest level, moved by r²SCAN's step from its k-point to the true top, and the gap of 6.9 eV is HSE06's by our DFT code.", "As the Fermi level rises through the gap, the defect's charge goes from +3 to +1, then 0, then −1. (+3/+1) lies 0.69 eV above the valence-band top and 6.19 eV below the conduction-band bottom. It takes more than one electron at once, but there the charge +2 lies 0.06 eV higher, so near that a negative U isn't shown. (+1/0) lies 0.84 eV above the valence-band top and 6.04 eV below the conduction-band bottom. (0/−1) lies 2.25 eV above the valence-band top and 4.63 eV below the conduction-band bottom.", "Counting from the valence-band top, the study from r²SCAN's energies, in the same gap, has (+3/+1) at 0.38 eV; (+1/0) at 1.03 eV; (0/−1) at 2.40 eV.", "At a charge of −1, it has 4 Al at 1.86 to 1.93 Å and 1 Ca at 2.36 Å, where O had 4 Al at 1.90 to 1.99 Å and 1 Ca at 2.44 Å. At a charge of 0, with one unpaired electron and 71% of the atoms' spin on one N, it has 4 Al at 1.91 to 2.14 Å and 1 Ca at 2.38 Å, where O had 4 Al at 1.90 to 1.99 Å and 1 Ca at 2.44 Å. At a charge of +1, with two unpaired electrons and 65% of the atoms' spin on one N, it has 4 Al at 1.94 to 2.20 Å and 1 Ca at 2.44 Å, where O had 4 Al at 1.90 to 1.99 Å and 1 Ca at 2.44 Å. At a charge of +3, it has 2 O at 1.44 to 1.49 Å and 2 Al at 1.79 to 2.11 Å, where O had 4 Al at 1.90 to 1.99 Å and 1 Ca at 2.44 Å, and lies 1.4 Å off the site.", "At a charge of +2, HSE06 leaves a force of 0.9 eV/Å, net of any in the perfect cell, on an atom of a localised state that misses being stable by 0.06 eV, so that state might gain up to some tenths of an eV by relaxing.", "In the study in r²SCAN, the last hole at a charge of +3 is bound hardly more deeply, if at all, than one that traps itself in the perfect crystal, which gains 0.69 eV with its self-interaction avoided. So it may belong or pass to the host, and that charge may not be stable. HSE06 often makes so wide a gap too narrow, by a few tenths of an eV or, in the widest, by over 2 eV, so levels may lie further from one edge or both than is given, and one just inside the true gap may be missed."]}, "run_times": {"this_property": ["Our DFT code, r²SCAN single point (14 atoms, 60 k-points): 4 s on 4 vCPUs (AMD EPYC).", "Our DFT code, HSE06 single point with band energies (14 atoms, 36 k-points, bands at 4 k-points): 27 s on 16 vCPUs (AMD EPYC).", "Our DFT code, r²SCAN single point with band energies (14 atoms, 128 k-points, bands at 4 k-points): 10 s on 4 vCPUs (AMD EPYC).", "Our DFT code, r²SCAN DFPT Γ-point phonons, permittivity and Born charges with their ground state (14 atoms, 60 k-points, further k-points of its own for the field's response): 17 s on 16 vCPUs (AMD EPYC).", "pydefect, finite-size charge corrections, 23 runs: 1 to 3 s each on 4 vCPUs, summing to 52 s.", "Its runs, timed or not, include those on the perfect crystal, and the semilocal search for the defect's structures."]}}